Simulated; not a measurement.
{"formula": "C7H14NNaO9P2", "space_group": "P-1", "property": "effective masses", "method": {"name": "r²SCAN+rVV10 without spin–orbit coupling or phonons, as the bare bands' conductivity masses, averaged over each edge's carriers at 300 K", "program": "The DFT code and BoltzTraP2 26.3.1"}, "notes": ["A carrier's mass is the harmonic mean over directions.", "The distance to the next band is the least at one k-point, among the states within 0.1 eV of the edge.", "A density-of-states mass gives the effective density of states at 300 K, and can lie under the conductivity mass where a band isn't parabolic.", "Values are capped at 50 mₑ. A heavier mass is only rough, and the interpolation's noise can make it far too light.", "Coordinates of k are in the reciprocal axes of the conventional cell.", "The remaining notes are on the crystal's structure and ground state.", "The gap in r²SCAN+rVV10 is typically 20 to 30% too narrow, by our tests."], "caution": "Some of these results are doubtful; see the notes after them.", "values": {"electron_mass_mₑ": 15, "electron_masses_by_direction_mₑ": {"along b": 5.6, "at 6° from a": "over 50", "at 2° from the normal to the ab plane": "over 50"}, "electron_density_of_states_mass_mₑ": 10, "effective_density_of_conduction_states_at_300_K_per_cm3": 8.3e+20, "conduction_bottom_at": "zone-boundary point k = (0, 0.5, 0)", "distance_to_the_next_conduction_band_eV": 0.04, "hole_mass_mₑ": 11, "hole_masses_by_direction_mₑ": {"at 27° from the normal to the ac plane": 5.0, "at 12° from [1−11]": 20, "at 24° from a": 29}, "hole_density_of_states_mass_mₑ": 10, "effective_density_of_valence_states_at_300_K_per_cm3": 8.2e+20, "valence_top_at": "zone-boundary point k = (0, 0, 0.5)", "distance_to_the_next_valence_band_eV": 0.01}, "structure": {"cell": {"a": 7.467, "b": 7.878, "c": 10.613, "alpha": 92.6, "beta": 95.07, "gamma": 96.03}, "sites": [["Na", "2i", 0.1807, 0.0967, 0.4706], ["C", "2i", 0.2724, 0.5598, 0.0253], ["C", "2i", 0.3257, 0.769, 0.3204], ["C", "2i", 0.3649, 0.7012, 0.8483], ["C", "2i", 0.405, 0.6568, 0.1055], ["C", "2i", 0.4194, 0.6358, 0.2449], ["C", "2i", 0.4777, 0.2238, 0.9486], ["C", "2i", 0.502, 0.7995, 0.9222], ["P", "2i", 0.0787, 0.7579, 0.273], ["P", "2i", 0.3775, 0.7305, 0.4899], ["O", "2i", -0.0044, 0.869, 0.3643], ["O", "2i", 0.003, 0.257, 0.3412], ["O", "2i", 0.0054, 0.572, 0.251], ["O", "2i", 0.0695, 0.8344, 0.1359], ["O", "2i", 0.0852, 0.1602, 0.1163], ["O", "2i", 0.2591, 0.5602, 0.5153], ["O", "2i", 0.3177, 0.8753, 0.5688], ["O", "2i", 0.391, 0.9408, 0.2969], ["O", "2i", 0.4237, 0.2915, 0.4902], ["N", "2i", 0.2556, 0.5841, 0.9011], ["H", "2i", 0.0064, 0.1831, 0.0428], ["H", "2i", 0.0034, 0.3812, 0.3449], ["H", "2i", 0.0386, 0.2034, 0.1953], ["H", "2i", 0.0791, 0.9636, 0.1355], ["H", "2i", 0.1104, 0.7906, 0.6277], ["H", "2i", 0.1499, 0.5094, 0.8404], ["H", "2i", 0.1788, 0.4615, 0.0591], ["H", "2i", 0.324, 0.4544, 0.5056], ["H", "2i", 0.3398, 0.7117, 0.7472], ["H", "2i", 0.3611, 0.5079, 0.2656], ["H", "2i", 0.3689, 0.15, 0.8886], ["H", "2i", 0.4083, 0.1096, 0.1222], ["H", "2i", 0.4377, 0.3493, 0.7188], ["H", "2i", 0.5031, 0.9841, 0.3497]], "relaxed_in": "r²SCAN+rVV10", "starting_structure": "a measured one from the Crystallography Open Database"}, "ground_state": {"method": "r²SCAN+rVV10", "program": "dft", "energy_above_hull_meV_per_atom": 149, "magnetic_order": "none"}, "notes_on_the_results": {"notes": ["Electrons, whose edge lies at the zone-boundary point k = (0, 0.5, 0): 5.64 mₑ along b, 59 at 6° from a and 280 at 2° from the normal to the ab plane, with a harmonic mean of 15.2. Their density-of-states mass, with all bands and valleys, is 10.3 mₑ. At the edge's own wavevector, the next band lies 0.30 eV higher. Among the states within 0.1 eV of the edge, that vertical distance falls to about 0.04 eV.", "The remaining notes are on the crystal's structure and ground state.", "Its volume ends 6% smaller than in the measured structure from which it began. The calculation leaves out thermal and zero-point expansion."], "on_the_method": {"known_error": "We have no test on bands as narrow as its electrons' and holes', whose masses depend strongly on the functional, and whose real carriers often hop as small polarons."}}, "run_times": {"this_property": ["r²SCAN+rVV10 single point with band energies, 5 runs (68 atoms, 18 k-points): from 29 s (bands at 50 k-points) to 82 s (bands at 320 k-points) on 16 vCPUs (AMD EPYC), summing to 4.5 min.", "BoltzTraP2, band interpolation and Boltzmann transport (68 atoms, 8 bands, 555 irreducible k-points): 7 s on 4 vCPUs (AMD EPYC).", "Together these used 73 vCPU-minutes."]}}